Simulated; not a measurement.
{"film": "amorphous In–Ga–Zn oxide (In:Ga:Zn = 4:2:3)", "defect": "one H in an oxygen vacancy", "method": "Plane-wave PAW DFT in VASP 6.6.1, with the potentials In_d, Ga_d_GW, Zn, O and H, at 450 eV, in a periodic amorphous cell of about 72 metal atoms, made self-consistent at the one k-point (¼, ¼, ¼). Each run begins with a rough one in PBEsol, which in a charged cell gives a BRMIX warning, as it starts from neutral atoms. Every run is a single point at a structure that r²SCAN relaxed in our DFT code, in a cell that a learned potential had quenched. A defect's structure is a minimum from a search about one site. It needn't be the lowest there, nor its charge the stable one. The cell has one defect for about 100 O, and a uniform background cancels any charge. Its O are matched to the perfect film's by the least movement, which also names any vacant site, and a distance from the defect is from the nearest of that site and its H. r²SCAN and LAK are meta-GGAs, and HSE06 is a screened hybrid. A shift is a core electron's binding energy, as XPS sees it, less its element's mean in the perfect cell. An initial-state shift has no hole, and is that of the depth of r²SCAN's 1s level, for the metals too. A shift with the hole comes from the cost in total energy of taking an electron from one atom's O 1s, In 3d, Ga 2p or Zn 2p shell and out of the cell, while the valence electrons relax, without spin, and the atoms and the other core electrons are held. That cost less the 1s level's depth is set against its mean over eight O, or two atoms of that metal, drawn at random from the perfect cell, and the difference is added to the initial-state shift. A defect's cell is aligned with the perfect one on the levels of the half of the atoms that lie furthest from the defect. The atoms described are any hydroxyl's O, the nearest metal to any H on metal and, where electrons are trapped, the nearby metal or pair of metals whose spheres gain most s electrons in r²SCAN. Beside an H, those must also match the metals that hold the electrons in our DFT code. If that leaves no O or no metal, the most changed one is added, which is that within 4 Å whose 1s level the defect moves most, up or down. In, Ga and Zn count as bonded to O within 2.65, 2.35 and 2.5 Å, and to H within 2.45, 2.2 and 2.25, and H to O within 1.3.", "film's_making": "The film is modelled by 6 cubic, periodic and stoichiometric cells of 168 atoms, with no surface and no hydrogen of their own. A learned potential cooled each from a melt, at 10 K/ps from 1,900 to 700 K, at no pressure. 2 more of this film's cells were dropped for beginning to crystallise. r²SCAN relaxed the cells to zero pressure, though a cube keeps a shear stress of about 1 GPa, and aged them: it put a vacancy (neutral, and +2) or a proton at each O, or a hydride beside each metal atom, relaxed, undid that and relaxed again, and kept any form that was over 0.04 eV lower with no O–O or metal–metal bond. A wider search can still find lower ones. A sputtered or ALD film isn't made so, and its structure may differ.", "known_errors": "An initial-state shift can have the wrong sign beside a defect: in our first 450 or so defects, r²SCAN's hole added 0.4 to 1.0 eV at a hydroxyl, and took 0.3 to 1.0 eV from a metal with trapped electrons, 0.2 ± 0.1 from a hydride's metal and 0.1 ± 0.2 from an O beside a vacancy. Beside a charged defect that was alone, with no free carriers, the shifts would be roughly 0.2 eV higher for each positive charge and lower for each negative one, which can be 100% of them, and that isn't added. The few drawn atoms leave the zero of the shifts with a hole unsure by about 0.04 eV, or 8% of a shift of 0.5 eV. In five defects' cells, a cutoff of 600 eV or four k-points moved r²SCAN's shifts by at most 0.01 eV, or 2% of their mean size. Between gases, such shifts were within about 5% of those of PySCF with all electrons, though each metal had only two or three gases. No larger cell was tried, and no second code has repeated a film.", "lab_check": "Against hydroxyls' measured O 1s shifts in eight crystalline hydroxides and oxyhydroxides, r²SCAN's were 14% (0.16 eV) off on average, mostly too small, which passes our bar of 25%. LAK's and HSE06's were 12% off. In amorphous InGaZnO₄, ZnGa₂O₄ and ZnAl₂O₄, seven separations of O 1s from a metal's line, less the same in that metal's own oxide, were 92% (0.23 eV) off in r²SCAN, which misses that bar, though the sources themselves scatter by 0.1 to 0.3 eV. The shifts of metal–metal bonds in GaSe and InSe had the right sign and were 33% too small, but are too few for a test. No shift at a vacancy or a hydride was checked.", "series": "XPS shifts: single H atoms in oxygen vacancies in amorphous In–Ga–Zn oxide (In:Ga:Zn = 4:2:3)", "cell": {"name": "cell 3, site 76", "atoms_with_no_defect": "In32 Ga16 Zn24 O96", "side_Å": 13.0, "film's_density_g/cm³": 6.04}, "charge": "+1", "hydrogen_is": "H on metal", "metals_about_the_vacant_site_in_the_perfect_film": "In3", "atoms_within_4_Å_of_the_defect_or_described_below,_by_their_numbers_in_this_cell,_xyz_in_Å": "the vacant site: 0.05 -0.06 -0.18; H 167: 0.00 0.00 0.00; In 27: 0.61 1.05 1.58; In 16: -1.93 0.60 -0.48; In 0: 1.46 -0.23 -2.15; O 93: -1.00 2.27 0.54; O 140: 0.82 -2.11 -1.48; O 127: -2.53 -0.36 1.28; In 29: -1.31 -1.96 1.79; O 77: 2.32 -0.20 1.83; O 150: 2.83 0.78 -0.87; O 156: -2.14 -0.61 -2.12; O 74: 0.00 -0.64 3.08; In 26: -1.15 -2.39 -2.06; O 87: 0.32 0.99 -3.35; O 99: 0.54 -2.87 1.71; O 119: 1.48 2.94 0.98; O 80: -1.75 -3.03 -0.08; Zn 50: 3.56 -0.68 0.31; Ga 34: -0.01 3.73 -0.09; Ga 46: 1.68 -1.50 3.03; In 10: 1.24 -3.74 -0.07; O 115: -3.32 2.07 -0.77", "about_this_form": ["The perfect film here is a lower form of the cell, to which the search for this defect led, though the drawn atoms are the first form's."], "atoms": [{"line": "O 1s of atom 140", "is": "the most changed O within 4 Å", "neighbours_(and_how_many_O_each_metal_has)": "In at 2.07 Å (5 O), In at 2.09 Å (4 O), In at 2.20 Å (6 O)", "from_the_defect_Å": 2.55, "in_the_perfect_film": "In at 2.06 Å (5 O), In at 2.15 Å (6 O), In at 2.17 Å (5 O)", "moved_from_there_Å": 0.28, "initial-state_shift_in_r²SCAN_eV": 0.19, "of_which_the_change_from_the_perfect_film_eV": 0.38, "shift_with_the_hole_eV": {"r²SCAN": -0.14, "LAK": -0.12, "HSE06": -0.1}}, {"line": "In 3d of atom 27", "is": "the nearest metal to an H on metal", "neighbours": "O at 2.14, 2.16, 2.16, 2.27 and 2.34 Å; H at 1.99 Å; nearest metal Ga at 3.12 Å", "from_the_defect_Å": 1.99, "in_the_perfect_film": "O at 2.11, 2.16, 2.16, 2.18, 2.34 and 2.36 Å; nearest metal Ga at 3.14 Å", "moved_from_there_Å": 0.05, "initial-state_shift_in_r²SCAN_eV": 0.46, "of_which_the_change_from_the_perfect_film_eV": 0.43, "shift_with_the_hole_eV": {"r²SCAN": 0.24, "LAK": 0.27, "HSE06": 0.27}}], "other_atoms_within_4_Å": {"columns": "the atom (and its neighbours), its distance from the defect in Å, its initial-state shift in r²SCAN, and the change in that from the perfect film, in eV", "rows": ["In 16 (4 O and 1 H, was 5 O) 2.08 0.04 0.53", "In 0 (4 O, was 5 O) 2.43 0.30 0.42", "O 93 (In3Ga) 2.54 0.05 0.32", "O 127 (In3) 2.86 -0.15 0.18", "In 29 (5 O) 2.96 -0.19 0.14", "O 77 (InGaZn2) 2.96 -0.01 0.14", "O 150 (In3Zn) 2.98 0.01 0.22", "O 156 (In2Zn) 2.98 -0.04 0.29", "O 74 (In2GaZn) 3.15 0.03 0.10", "In 26 (5 O) 3.23 0.08 0.13", "O 87 (InZn2) 3.35 -0.27 0.26", "O 99 (In2GaZn) 3.38 -0.07 0.17", "O 119 (In2Ga2) 3.43 -0.05 0.05", "O 80 (In2Ga) 3.47 0.29 0.14", "Zn 50 (5 O) 3.59 -0.25 0.07", "Ga 34 (5 O) 3.73 0.04 0.10", "Ga 46 (5 O) 3.77 0.12 0.04", "In 10 (6 O) 3.87 0.25 0.14", "O 115 (In3) 3.98 -0.35 0.04"]}, "initial-state_shifts_in_r²SCAN_of_the_cell's_95_O": {"mean_change_from_the_perfect_film_of_the_12_within_4_Å_eV": 0.19, "greatest_eV": {"here": 0.93, "at_the_same_sites_in_the_perfect_film": 0.9}, "number_over_+0.8_eV": {"here": 2, "at_the_same_sites_in_the_perfect_film": 1}}, "rough_addition_to_the_shifts_beside_the_defect_if_it_were_alone,_with_no_background_or_free_carriers,_as_a_point_charge_in_the_film's_calculated_static_permittivity_eV": 0.2, "mean_seconds_for_one_hole_on_16_vCPUs,_with_the_last_two_starting_from_r²SCAN's_orbitals": {"the start in PBEsol": 276, "r²SCAN": 452, "LAK": 570, "HSE06": 2890}, "run_times": ["r²SCAN ground state, with core levels and field gradients, in VASP, 2 runs (168 atoms): 616 to 910 s each on 16 vCPUs (AMD EPYC, Intel Xeon).", "single points with a core hole in r²SCAN, then LAK, then HSE06, in VASP, 2 runs (168 atoms): 3,755 to 4,621 s each on 16 vCPUs (AMD EPYC).", "LAK ground state, with core levels and field gradients, in VASP (168 atoms): 843 s on 16 vCPUs (AMD EPYC).", "HSE06 ground state, with core levels and field gradients, in VASP (168 atoms): 3,397 s on 16 vCPUs (AMD EPYC)."]}